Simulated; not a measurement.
{"material": "amorphous Ti₇₈Ba₂₂ oxide", "family": "optical oxide films and glasses", "design": {"base": "Ti", "second": "Ba", "second_percent": 22, "third": null, "third_percent": 0, "fourth": null, "fourth_percent": 0}, "nominal_atomic_percent": {"Ba": 7.91, "O": 64.03, "Ti": 28.06}, "method": "The learned potential PET-MAD-S 1.6 cooled 6 melts of about 100 atoms (starting temperature 3200 to 3800 K) at 71 to 83 K/ps, with its pressure corrected to DFT's, to 45% of their starting temperature, and then to 300 K in a few ps. r²SCAN+rVV10 then relaxed each glass's atoms and volume at 0 K. Springs kept the hot anions from pairing. So fast a quench leaves more disorder than a real glass has, and the composition may really crystallise or unmix. VASP then calculated the cells in r²SCAN+rVV10 at one k-point, without spin. A cell counts as relaxed if no force is over 0.15 eV/Å. A learned potential proposes how the ions follow a strain or a field, and directions in which it slides are pinned. That can leave one cell's modulus a fifth too high. The moduli are Voigt's averages, an upper bound. Neighbours are counted within 1.32 times the cation's usual distance to its three nearest anions, and their means are over the cations. The mean bond length averages each kind of bond's median. The formation energy is from the elements' crystals and molecules, whose runs had their own cutoff and k-meshes, with no correction. The electrons' responses are plain r²SCAN's. The spectrum is of independent electrons on a finer mesh, with the empty bands raised by HSE06's shift. Tauc's line is fitted where α is 30,000 to 200,000 per cm, and no gap is given where it ends well below the cells' lowest transitions. The index is at 633 nm, from ε∞ in a finite field, with that spectrum's dispersion.", "check_against_measurements": {"summary": "Against measurements on dense films and bulk glasses of oxides and oxynitrides, this method's mean error, and its root-mean-square error in a change, were: density 1% low and 5% (45 cases); Young's modulus 18% low and 21% (29 cases); index 1% high and 3% (34 cases); dielectric constant κ 3% low and 37% (76 cases); Tauc gap 13% low and 23% (31 cases, and 1 with no value). Over amorphous materials of all sorts, they were 1% high and 2% for 50 bond lengths, and 1% high and 13% for 53 coordination numbers. No formation energy or thermal conductivity was compared.", "properties": {"density": {"bar": "met", "least_change_taken_as_resolved": "12%"}, "Young's modulus": {"bar": "missed, with an error in a change of 21% (23% among films), against a bar of 11% and 64% for predicting no change", "least_change_taken_as_resolved": "26%"}, "refractive index": {"bar": "missed, with an error in a change of 4.1% among films, against a bar of 3.5% and 19% for predicting no change", "least_change_taken_as_resolved": "7%"}, "dielectric constant κ": {"bar": "missed, with an error in a change of 37% (45% among films), against a bar of 15% and 90% for predicting no change", "least_change_taken_as_resolved": "57%"}, "Tauc gap": {"bar": "missed, with an error in a change of 23%, against a bar of 9% and 39% for predicting no change", "least_change_taken_as_resolved": "26%"}, "mean bond length": {"bar": "missed, with an error in a change of 2.7% among films, against a bar of 2% and 22% for predicting no change", "least_change_taken_as_resolved": "4%"}, "mean coordination number": {"bar": "missed, with an error in a change of 13% (15% among films), against a bar of 10% and 69% for predicting no change", "least_change_taken_as_resolved": "17%"}}}, "density_g_per_cm3": {"mean": 4.341, "standard_error": 0.026, "cells": 6}, "youngs_modulus_gpa": {"mean": 93.48, "standard_error": 2.331, "cells": 6}, "refractive_index": {"mean": 2.193, "standard_error": 0.005, "cells": 4}, "static_dielectric_constant": {"mean": 23.041, "standard_error": 0.529, "cells": 4}, "tauc_gap_ev": {"mean": 4.275, "standard_error": 0.056, "cells": 4}, "mean_coordination": {"mean": 6.25, "standard_error": 0.016, "cells": 6}, "mean_bond_length_angstrom": {"mean": 2.211, "standard_error": 0.003, "cells": 6}, "formation_energy_ev_per_atom": {"mean": -3.359, "standard_error": 0.005, "cells": 6}, "reuss_lower_bound_on_youngs_modulus_gpa": 85.969, "neighbours": {"Ba": {"O": {"number": 9.083, "median_distance_angstrom": 2.795}}, "O": {"Ba": {"number": 1.135, "median_distance_angstrom": 2.795}, "Ti": {"number": 2.38, "median_distance_angstrom": 1.933}}, "Ti": {"O": {"number": 5.44, "median_distance_angstrom": 1.933}}}, "spectrum": {"note": "Near and below the gap it includes the defect states that so fast a quench leaves.", "photon_energy_ev": [3.3, 3.8, 4.3, 4.8, 5.3, 5.8, 6.3, 6.8, 7.3], "epsilon_2": [0.0, 0.0, 0.036, 1.231, 3.705, 5.362, 5.559, 5.155, 4.903]}, "notes_on_the_results": {"remarks": ["HSE06's highest filled and lowest empty levels at Γ, which may be a defect's, lie 4.04, 4.17, 4.44, 4.36 eV apart in the cells. It puts the six levels on each side of the gap 1.19 eV further apart, on average, than r²SCAN does.", "Tauc's line is fitted to the cells' mean r²SCAN spectrum of independent electrons, raised by that much, where α is 30,000 to 200,000 cm⁻¹. α first reaches 10,000 cm⁻¹ at 4.45 eV and 100,000 cm⁻¹ at 4.80 eV.", "The cells' own indices are 2.200, 2.203, 2.179, 2.191, and those cells' mean density is 4.327 g/cm³."]}, "run_times": ["melt and quench on the learned potential PET-MAD-S 1.6 (with VASP's single points, to correct its pressure), 6 runs (100 atoms): 7,507 to 10,446 s each on 4 vCPUs (AMD EPYC).", "r²SCAN+rVV10 relaxation in VASP, 6 runs (100 atoms): 518 to 2,250 s each on 16 vCPUs (AMD EPYC).", "r²SCAN response to a field in VASP, 4 runs (100 atoms): 1,205 to 2,355 s each on 16 vCPUs (AMD EPYC, Intel Xeon).", "r²SCAN+rVV10 force constants in VASP, 4 runs (100 atoms): 703 to 1,809 s each on 16 vCPUs (AMD EPYC, Intel Xeon).", "r²SCAN+rVV10 elastic constants in VASP, 6 runs (100 atoms): 1,499 to 3,909 s each on 16 vCPUs (AMD EPYC).", "HSE06 levels in VASP, 4 runs (100 atoms): 213 to 497 s each on 16 vCPUs (AMD EPYC, Intel Xeon).", "r²SCAN optical spectrum in VASP, 4 runs (100 atoms): 784 to 1,195 s each on 16 vCPUs (AMD EPYC)."]}